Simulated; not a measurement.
{"formula": "TaNiB", "space_group": "Cmcm", "property": "relaxed structure and formation energy", "method": {"name": "r²SCAN", "program": "dft", "known_error": "On alloys and other crystals with few anions or none in our tests, it missed measured formation enthalpies by 0.05 eV per atom and volumes by 1.5% on average. Its competing phases and elements may have used one too. Put on one zero, their energies agreed within 0.13 meV per atom in nine of ten, but about one magnetic run in fifty ended in another state."}, "notes": ["A learned potential took the relaxation's first steps, and DFT finished it. No distortion of lower symmetry was looked for, except any that an order of spins or orbitals brings, so the crystal may be unstable against one.", "The values with spin–orbit coupling rest on a further run, with no atom moved. All the others leave it out.", "The hull is built from a list of measured and predicted phases of these elements, in the same method. Most of those were relaxed by a learned potential and then loosely by DFT, which in a few left the potential's cell as it was.", "In our tests the cohesive energies of 22 transition metals missed by 0.4 eV per atom on average, and a compound carries its elements' errors in proportion.", "The states at the Fermi level are averaged over about 0.1 eV.", "The formation energy is relative to bcc Ta, ferromagnetic fcc Ni and α-rhombohedral B.", "A real form can lie above another if it is made at high pressure or temperature. DFT can also misrank two forms, as r²SCAN puts rutile above anatase, and hcp Co above bcc."], "values": {"formation_energy_eV_per_atom": -0.639, "energy_above_hull_meV_per_atom": 31, "cohesive_energy_eV_per_atom": 6.91, "band_gap_eV": 0.0, "states_at_fermi_level_per_eV_per_atom": 0.33, "unenhanced_sommerfeld_coefficient_mJ_per_K2_per_mol_of_atoms": 0.79, "density_g_per_cm3": 12.63, "volume_Å3_per_atom": 10.98, "magnetic_order": "none", "formation_energy_with_spin_orbit_eV_per_atom": -0.641, "band_gap_with_spin_orbit_eV": 0.0, "states_at_fermi_level_with_spin_orbit_per_eV_per_atom": 0.33, "dimensions_of_bonding": 3, "is_polar": false, "nearest_neighbours_Å": {"B–B": 1.79, "Ni–B": 2.23, "Ta–B": 2.39}, "neighbours": {"Ta": "6 B (4 at 2.39 and 2 at 2.41 Å), 5 Ni (1 at 2.60 and 4 at 2.63 Å) and 6 Ta (2 at 3.03, 2 at 3.05 and 2 at 3.27 Å)", "Ni": "1 B at 2.23 Å, 4 Ni at 2.54 Å and 5 Ta (1 at 2.60 and 4 at 2.63 Å)", "B": "2 B at 1.79 Å (117° apart), 1 Ni at 2.23 Å and 6 Ta (4 at 2.39 and 2 at 2.41 Å)"}, "lowest_mixture_of_other_formulas": [{"formula": "TaB", "space_group": "Cmcm", "share_of_atoms": 0.529, "formation_energy_eV_per_atom": -0.884, "structure_is_from": "the Materials Project"}, {"formula": "Ta3Ni20B6", "space_group": "Fm-3m", "share_of_atoms": 0.333, "formation_energy_eV_per_atom": -0.379, "structure_is_from": "the Materials Project"}, {"formula": "TaNi3", "space_group": "I4/mmm", "share_of_atoms": 0.138, "formation_energy_eV_per_atom": -0.341, "structure_is_from": "the Materials Project"}], "energy_above_that_mixture_meV_per_atom": 2}, "structure": {"cell": {"a": 3.266, "b": 13.212, "c": 3.053}, "sites": [["Ta", "4c", 0, 0.0989, 0.25], ["Ni", "4c", 0, 0.2958, 0.25], ["B", "4c", 0, 0.4646, 0.25]], "relaxed_in": "r²SCAN", "before_relaxation": {"source": "a calculated one from the Materials Project", "space_group": "Cmcm", "cell": {"a": 3.27, "b": 13.224, "c": 3.053}, "sites": [["Ta", "4c", 0, 0.0988, 0.25], ["Ni", "4c", 0, 0.2957, 0.25], ["B", "4c", 0, 0.4646, 0.25]]}}, "notes_on_the_results": {"notes": ["The crystal lies 31 meV per atom above another structure of this formula, one from our own calculations in space group Pnma. That structure has a formation energy of −0.670 eV per atom and 10.8 Å³ per atom, and is listed with 12 atoms in its primitive cell. On its own mesh of k-points, that structure's gap is zero in r²SCAN.", "The relaxed crystal is itself among the listed phases, one from the Materials Project, and the Materials Project or the COD lists a sample in its space group.", "No lower state came from starting with parallel spins."]}, "run_times": {"relaxation_and_ground_state": ["r²SCAN single point, 5 runs (6 atoms): from 5 s (512 k-points, light settings) to 14 s (1,404 k-points) on 4 vCPUs (Intel Xeon), summing to 46 s.", "r²SCAN relaxation (6 atoms, 540 k-points, 6 steps): 18 s on 4 vCPUs (Intel Xeon 6975P-C).", "r²SCAN single point with band energies (6 atoms, 630 k-points, bands at 529 k-points): 12 s on 4 vCPUs (Intel Xeon 6975P-C).", "r²SCAN single point with density of states (6 atoms, 324 k-points, 2,592-point k-mesh for the density of states): 5 s on 4 vCPUs (AMD EPYC 9R45).", "r²SCAN+SOC single point with density of states (6 atoms, 324 k-points, 2,592-point k-mesh for the density of states): 47 s on 4 vCPUs (Intel Xeon 6975P-C).", "Together these used 8.5 vCPU-minutes."]}}